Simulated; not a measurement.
{"formula": "PbGe3S4", "space_group": "Pm", "property": "spin–orbit splittings at the band edges", "method": {"name": "r²SCAN with spin–orbit coupling", "program": "dft", "known_error": "In our tests on 11 semiconductors with no atom heavier than tellurium, r²SCAN's split-off energies were typically 5% under the measured ones (in Carrier and Wei, arXiv:cond-mat/0403409), while its gaps are usually too narrow, and its spin splittings have had only one test against measurement (Sakano et al., arXiv:1205.3005)."}, "notes": ["The bands, and so the gap, were made self-consistent with spin–orbit coupling, with no atom moved.", "Coordinates of k are in the reciprocal axes of the conventional cell.", "The remaining notes are on the crystal's structure and ground state.", "Without spin–orbit coupling, the gap in r²SCAN+rVV10 of a compound of Pb, Bi or Po can be far wider than the real one, as it is in PbTe and Bi₂Te₃.", "With spin–orbit coupling a gap in r²SCAN+rVV10 is usually too narrow, so it needn't be nearer the real one than the gap without."], "values": {"r²SCAN_gap_without_the_coupling_eV": 1.12, "r²SCAN_gap_with_the_coupling_eV": 0.84, "valence_top_at": "near k = (0.48, 0, −0.04)", "conduction_bottom_at": "near k = (0, 0.42, 0)", "valence_spin_splitting_meV": 4, "valence_spin_splitting_coefficient_α_eV_Å": 0.15, "conduction_spin_splitting_meV": 270, "conduction_spin_splitting_coefficient_α_eV_Å": 1.1}, "structure": {"cell": {"a": 4.401, "b": 3.731, "c": 10.764, "beta": 90.17}, "sites": [["Pb", "1a", 0, 0, 0], ["Ge", "1a", 0.2403, 0, 0.5006], ["Ge", "1b", 0.5288, 0.5, 0.7297], ["Ge", "1b", 0.749, 0.5, 0.2502], ["S", "1a", 0.3978, 0, 0.2727], ["S", "1a", 0.8875, 0, 0.7442], ["S", "1b", 0.4408, 0.5, 0.9492], ["S", "1b", 0.8881, 0.5, 0.4629]], "relaxed_in": "r²SCAN+rVV10", "starting_structure": "a calculated one, made by putting other elements into a structure from the Materials Project or the Crystallography Open Database and relaxing it with the learned potential PET-OMat"}, "ground_state": {"method": "r²SCAN+rVV10", "program": "dft", "energy_above_hull_meV_per_atom": 55, "magnetic_order": "none"}, "notes_on_the_results": {"notes": ["Without the coupling, neither edge is a threefold level that lies clear of the other bands, so no split-off energy is given.", "Spins at the valence edge: the band's two branches lie 3.7 meV apart. The edge lies 0.038 Å⁻¹ from the zone-boundary point k = (0.5, 0, 0), where time reversal makes them meet, and under 1 meV higher than the band there. Near that point they part by 2αk, with a linear coefficient α of 0.15 eV Å roughly along [3 0 −1], 0.06 along [0 1 0], and next to nothing at right angles to both. The edge's offset is partly in a direction with less splitting, and parts the levels only as 0.013 Å⁻¹ would at the largest α. The spins mix Rashba's pattern with Dresselhaus's. Their component along any one axis makes up at most 85% of their squared length, with each direction of k weighted by its splitting squared. Rashba's pattern makes up 52% of the spins' squared length, with the same weights.", "Spins at the conduction edge: the band's two branches lie 274 meV apart. The edge lies 0.140 Å⁻¹ from the zone-boundary point k = (0, 0.5, 0), where time reversal makes them meet, and 70 meV lower than the band there. Near that point they part by 2αk, with a linear coefficient α of 1.07 eV Å along [0 1 0], 0.72 roughly along [1 0 0], and next to nothing at right angles to both. The spins turn the opposite way to k as k goes round the point, in Dresselhaus's pattern. Their component along any one axis makes up at most 80% of their squared length, with each direction of k weighted by its splitting squared. But the spin–orbit field that splits the branches keeps less to one axis than the spins do, since they follow it more fully along some axes than along others. The field's share, which is the largest α² over the sum of α² along α's three principal axes, is 69%, and counts as the overall share. Rashba's pattern makes up 11% of the spins' squared length, with the same weights."]}, "run_times": {"this_property": ["r²SCAN single point, 2 runs (8 atoms): 7 s (60 k-points) and 12 s (210 k-points) on 4 vCPUs.", "r²SCAN single point with band energies, 4 runs (8 atoms, 60 k-points): from 6 s (bands at 50 k-points) to 14 s (bands at 10 k-points) on 4 vCPUs, summing to 44 s.", "r²SCAN+SOC single point with band energies (8 atoms, 60 k-points, with a search for the band edges over many further k-points): 31 s on 16 vCPUs (Intel Xeon).", "Together these used 12 vCPU-minutes."]}}